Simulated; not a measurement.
{"formula": "TiVO4", "space_group": "P1", "property": "orbital make-up of the electronic states", "method": {"name": "r²SCAN+U (U = 1.4 eV on Ti and 1 eV on V), with Löwdin's projections of the states", "program": "our DFT code", "known_error": "In our tests on eleven compounds of Cr to Ni, VASP's U, which acts on other orbitals than our DFT code's, gave the d states 1 to 9 points more of the valence edge, in one made the lowest empty state another band's, and moved the d states' centre up by up to 0.4 eV and the anion's p down by up to 0.6 in the five where those were compared, while another choice of orbitals often changes a share by 10 to 60% of itself."}, "notes": ["Our DFT code projects the states on free atoms' orbitals, made orthogonal by Löwdin's method, and our own script averages over energy, so counts and shares are approximate.", "A shell's centre is the mean energy of the middle 80% of its filled states, over all its element's atoms, and its marks are the means around their 10% and 90% points. Its count includes its share of the bonds, so a formally empty shell has one too.", "What a shell has below the lowest energy that is counted, as in the 2s bands of N, O and F, is left out, so its count can be short.", "Energies are from the valence-band top, and states are counted down to −12 eV. A shell may have gaps between its marks, so its centre is a mean and needn't be a level. Weight in a distant band can pull a mark far out, and the centre too.", "The U lowers the filled states of the shell that it acts on and raises the empty ones, so these figures depend on its size.", "The shares of the highest filled and the lowest empty state are means over any states that are degenerate with them. Those within 0.3 eV can differ, since a flatter band nearby can outweigh that state.", "The rest of the states lies in shells that aren't named, such as most elements' outer s, or in no orbital, as between the atoms. Most metals' empty p shells aren't projected on, so their neighbours' counts and shares take in part of that weight.", "The remaining notes are on the crystal's structure and ground state.", "r²SCAN+U can choose the wrong magnetic order, or give one to a crystal that really has none.", "A U can give moments to a compound with one d electron that really has none, as it does the metal SrVO₃, and VO₂, whose ions really pair."], "caution": "The crystal's structure or ground state is in some doubt; see the notes after the results.", "structure": {"cell": {"a": 5.498, "b": 7.505, "c": 7.599, "alpha": 103.99, "beta": 101.98, "gamma": 110.32}, "sites": [["Ti", "1a", 0, 0, 0], ["Ti", "1a", 0.0182, 0.5133, 0.9964], ["Ti", "1a", 0.5097, 0.7589, 0.4852], ["Ti", "1a", 0.5066, 0.2552, 0.5117], ["V", "1a", 0.3954, 0.3338, 0.8935], ["V", "1a", 0.3974, 0.8363, 0.8767], ["V", "1a", 0.8915, 0.581, 0.392], ["V", "1a", 0.8988, 0.089, 0.3782], ["O", "1a", 0.0736, 0.7736, 0.9845], ["O", "1a", 0.085, 0.2673, 0.9741], ["O", "1a", 0.1788, 0.6976, 0.5967], ["O", "1a", 0.1894, 0.1264, 0.2757], ["O", "1a", 0.1931, 0.6186, 0.2687], ["O", "1a", 0.2077, 0.2118, 0.6145], ["O", "1a", 0.3229, 0.5681, 0.8958], ["O", "1a", 0.3276, 0.0521, 0.8886], ["O", "1a", 0.5679, 0.0199, 0.4812], ["O", "1a", 0.583, 0.5178, 0.4734], ["O", "1a", 0.6816, 0.8659, 0.7679], ["O", "1a", 0.6874, 0.4523, 0.1037], ["O", "1a", 0.7007, 0.9572, 0.1032], ["O", "1a", 0.7059, 0.3795, 0.7747], ["O", "1a", 0.8208, 0.8165, 0.3941], ["O", "1a", 0.8271, 0.3037, 0.3921]], "relaxed_in": "r²SCAN+U (U = 1.4 eV on Ti and 1 eV on V)", "starting_structure": "a calculated one from the Materials Project"}, "values": {"filled_shells": {"Ti 3d": {"electrons_per_atom": 1.9, "centre_eV": -4.66, "lower_mark_eV": -6.1, "upper_mark_eV": -2.6}, "V 3d": {"electrons_per_atom": 2.9, "centre_eV": -3.72, "lower_mark_eV": -6.1, "upper_mark_eV": -0.2}, "O 2p": {"electrons_per_atom": 4.9, "centre_eV": -3.89, "lower_mark_eV": -5.9, "upper_mark_eV": -2.0}}, "shares_within_0.3_eV_of_the_valence_band_top_percent": {"V 3d": 70, "O 2p": 24, "Ti 3d": 4, "the rest": 2}, "shares_within_0.3_eV_of_the_conduction_band_bottom_percent": {"V 3d": 78, "O 2p": 15, "Ti 3d": 5, "the rest": 2}, "shares_of_the_highest_filled_state_percent": {"V 3d": 67, "O 2p": 27, "Ti 3d": 4, "the rest": 2}, "shares_of_the_lowest_empty_state_percent": {"V 3d": 81, "O 2p": 13, "Ti 3d": 4, "the rest": 1}, "other_spins_edge_below_the_valence_band_top_eV": 1.46, "other_spins_edge_above_the_conduction_band_bottom_eV": 0.48, "top_and_bottom_have_opposite_spins": false}, "ground_state": {"method": "r²SCAN+U", "program": "our DFT code", "energy_above_hull_meV_per_atom": 28, "magnetic_order": "ferromagnetic"}, "notes_on_the_results": {"notes": ["The remaining notes are on the crystal's structure and ground state.", "Another structure of this formula, one from Alexandria in space group C2/m, lies 23 meV per atom below the crystal.", "The electrons with a U may settle in several states, and this is the lowest that a search found in this cell."]}, "run_times": {"this_property": ["Our DFT code, r²SCAN+U single point with density of states (24 atoms, 150 k-points, 864-point k-mesh for the density of states, spin-polarised): 7.6 min on 16 vCPUs (AMD EPYC)."]}}